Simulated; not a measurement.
{"material": "Pnma Co₂Si(100) on Cmcm TiSi₂(010)", "family": "joints between two conductors", "design": {"substrate": "TiSi2 Cmcm", "film": "Co2Si", "fit": 1}, "method": "One abrupt interface between two stoichiometric slabs in vacuum, at 0 K, with the film strained to the substrate. Indices are on the axes of each space group's standard setting. Each crystal was relaxed beforehand in r²SCAN+rVV10 in VASP. The learned potential PET-MAD ranked its faces and endings, and with D3 chose the arrangement, and but for magnetic metals and some other magnets set the film's thinning and inner displacements and each slab's far face, which DFT holds as they are. r²SCAN+rVV10 in our DFT code (PAW, 480 eV, dipole correction) relaxed up to 6 Å on each side of the interface, and the same atoms of each slab alone, for up to three pairs of endings. The values are those of the pair with the highest work of separation less the cost of its two cuts, which is the potential's less what the bare slabs gain in DFT.", "check_against_measurements": {"summary": "The works were compared with published values for 30 pairs. The 6 pairs of solid elements, whose values rest on estimated surface energies, were 0.27 J/m² off (root mean square), but the 24 of a metal on a carbide, nitride or boride, mostly measured as liquid drops and then raised by 28% (the median by which the solid metals' calculated surface energies exceed their liquids' measured surface tensions), were 1.3 J/m² too high on average, and their differences hardly beat predicting none (1.15 against 1.26 J/m²). The work functions of 41 faces, nearly all of elements, were 0.31 eV off, and 0.11 eV too low on average. Works between other compounds, and the distance, are unchecked. About a fifth of the library was added after this comparison: most of its magnets, ordered alloys and semimetals, every crystal of over 24 atoms, and those with Pr, Nd or a noble gas.", "properties": {"work of separation": {"bar": "missed, with an error in a change of 1.18 J/m², against a bar of 0.45 and 1.44 for predicting no change", "least_change_taken_as_resolved": "1.45 J/m²"}, "contact potential": {"bar": "missed, with an error in a change of 0.41 eV, against a bar of 0.30 and 0.82 for predicting no change", "least_change_taken_as_resolved": "0.45 eV"}}}, "warnings": ["Co₂Si is taken to have no magnetic order, and so has no spin here, whether or not r²SCAN would give it a moment.", "Nothing tests how far the two crystals would react in time, or whether this interface could be grown. Other faces, endings or oxygen contents can give very different values."], "substrate": {"formula": "TiSi2", "space_group": "Cmcm", "lattice_lengths_A": [3.522, 13.501, 3.563], "face": "(010)", "cells_in_the_ending": 1, "outer_planes_before_relaxing": "Si₂, Ti at 2.0 Å, Si at 2.6 Å", "on_the_relaxed_bare_face": "each element's outermost atom lies at a depth of 0.0 Å for Si and 2.2 Å for Ti", "bare_work_function_eV": 5.28}, "film": {"formula": "Co2Si", "space_group": "Pnma", "lattice_lengths_A": [4.798, 3.659, 6.982], "face": "(100)", "cells_in_the_ending": 1, "outer_planes_before_relaxing": "Co, Co at 0.4 Å, CoSi at 1.1 Å, CoSi at 1.7 Å", "on_the_relaxed_bare_face": "each element's outermost atom lies at a depth of 0.0 Å for Co and 0.8 Å for Si", "note": "The lattice lengths are the unstrained crystal's, and the bare levels the strained film's.", "bare_work_function_eV": 4.06}, "fit": "1 cell of Co₂Si(100) on 2 of TiSi₂(010), with [010] along [001], in 25.1 Å² and 54 atoms; the film is strained by +0.9% and −2.6% in the plane and +1.0% along its normal", "values": {"work_of_separation_J_per_m2": 5.68, "shortest_distance_across_A": 2.11, "contact_potential_eV": -1.22}, "standard_errors": {"work_of_separation_J_per_m2": 0.21, "contact_potential_eV": 0.79, "shortest_distance_across_A": 0.04}, "definitions": {"work_of_separation_J_per_m2": "The energy to part the interface into two relaxed slabs, with the film still strained.", "shortest_distance_across_A": "The shortest distance between an atom of the substrate and one of the film.", "contact_potential_eV": "The film's work function less the substrate's, on the bare faces that join.", "standard_errors": "Rough allowances for tied endings, a field in a slab, charge in r²SCAN's bands or a semimetal's gap on the k-mesh. They aren't statistical, and leave out the method's own error."}, "search": ["the learned potential PET-MAD, with D3's dispersion, relaxed 72 placings of 9 pairs of endings, and has a work of separation of 5.83 J/m² for this one", "TiSi₂ ends, before relaxing and in one cell of its face, in Si₂, Ti at 2.0 Å, Si at 2.6 Å", "Co₂Si ends, before relaxing and in one cell of its face, in Co, Co at 0.4 Å, CoSi at 1.1 Å, CoSi at 1.7 Å"], "other_endings": ["in the same DFT with TiSi₂ ending in Si, Ti at 0.6 Å, Si₂ at 2.6 Å, which ranks 0.31 J/m² behind: contact potential −0.16 eV and work of separation 5.26 J/m², with a bare work function of 4.22 eV for TiSi₂ and Co–Si nearest across (its joined cell's furthest atom, of Co, moved 0.50 Å)", "in the same DFT with TiSi₂ ending in Ti, Si at 0.6 Å, Si at 2.2 Å, Ti at 2.8 Å, which ranks 0.35 J/m² behind: contact potential +0.36 eV and work of separation 5.40 J/m², with a bare work function of 3.70 eV for TiSi₂ and Co–Ti nearest across (its joined cell's furthest atom, of Si, moved 0.30 Å)", "another pair of endings ties with the first, in this ranking or in the potential's alone, so its values could have come first"], "bonding": "shortest distance across 2.11 Å (Co–Si, the film's atom first); contacts within 1.17 times their covalent radii and 0.7 Å of both atoms' shortest: Co–Si 43.8 per nm² at 2.11–2.49 Å", "structure": {"cell_A": [[0.0, 3.563, 0.0], [-7.045, 0.0, 0.0], [0.0, 0.0, 38.4]], "symbols": "Ti Si Si Ti Si Si Ti Si Si Ti Si Si Ti Si Si Ti Si Si Ti Si Si Ti Si Si Co Si Si Co Co Co Co Si Si Co Co Co Co Si Si Co Co Co Co Si Si Co Co Co Co Si Si Co Co Co", "substrate_atoms": 24, "positions_from_the_learned_potential_A": [[-3.53, 0.89, 7.35], [-1.76, 2.67, 7.53], [-1.76, 0.89, 9.26], [-3.52, 2.67, 9.93], [-3.52, 0.89, 11.88], [-1.76, 2.67, 11.89], [-1.76, 0.89, 13.87], [-3.53, 2.67, 14.45], [-7.02, 0.89, 16.03], [-1.76, 2.67, 16.57], [-1.78, 0.89, 18.39], [-3.37, 2.67, 18.66], [-0.0, 0.89, 7.35], [-5.29, 2.67, 7.53], [-5.28, 0.89, 9.26], [-7.04, 2.67, 9.93], [0.0, 0.89, 11.88], [-5.28, 2.67, 11.89], [-5.28, 0.89, 13.87], [-7.03, 2.67, 14.45], [-3.54, 0.89, 16.02], [-5.28, 2.67, 16.65], [-5.21, 0.89, 18.46], [-0.25, 2.67, 18.67], [-3.97, 2.67, 31.05], [-1.73, 2.67, 30.92], [-5.15, 0.89, 30.43], [-0.47, 0.89, 30.31], [-2.81, 0.89, 29.79], [-6.03, 2.67, 29.4], [-1.37, 2.67, 28.69], [-3.72, 2.67, 28.67], [-0.16, 0.89, 28.07], [-4.88, 0.89, 28.01], [-2.48, 0.89, 27.36], [-6.4, 2.67, 26.96], [-3.99, 2.67, 26.36], [-1.67, 2.67, 26.21], [-5.19, 0.89, 25.73], [-0.47, 0.89, 25.59], [-2.87, 0.89, 24.96], [-6.03, 2.67, 24.57], [-1.37, 2.67, 23.91], [-3.69, 2.67, 23.89], [-0.15, 0.89, 23.33], [-4.88, 0.89, 23.29], [-2.43, 0.89, 22.51], [-6.54, 2.67, 22.03], [-3.96, 2.67, 21.68], [-1.71, 2.67, 21.21], [-5.3, 0.89, 21.15], [-0.41, 0.89, 20.22], [-3.18, 0.89, 20.09], [-5.4, 2.67, 19.65]], "relaxed_positions_A": [[-3.53, 0.89, 7.35], [-1.76, 2.67, 7.53], [-1.76, 0.89, 9.26], [-3.52, 2.67, 9.93], [-3.52, 0.89, 11.88], [-1.76, 2.67, 11.89], [-1.76, 0.89, 13.87], [-3.53, 2.67, 14.45], [-7.04, 0.89, 16.04], [-1.76, 2.67, 16.56], [-1.78, 0.89, 18.41], [-3.41, 2.67, 18.66], [-0.0, 0.89, 7.35], [-5.29, 2.67, 7.53], [-5.28, 0.89, 9.26], [-7.04, 2.67, 9.93], [0.0, 0.89, 11.88], [-5.28, 2.67, 11.89], [-5.28, 0.89, 13.87], [-7.03, 2.67, 14.44], [-3.54, 0.89, 16.04], [-5.29, 2.67, 16.65], [-5.16, 0.89, 18.5], [-0.25, 2.67, 18.68], [-3.94, 2.67, 31.12], [-1.71, 2.67, 30.99], [-5.12, 0.89, 30.49], [-0.44, 0.89, 30.37], [-2.79, 0.89, 29.85], [-6.01, 2.67, 29.47], [-1.34, 2.67, 28.76], [-3.69, 2.67, 28.73], [-0.13, 0.89, 28.14], [-4.85, 0.89, 28.08], [-2.45, 0.89, 27.43], [-6.37, 2.67, 27.03], [-3.96, 2.67, 26.43], [-1.64, 2.67, 26.27], [-5.16, 0.89, 25.79], [-0.44, 0.89, 25.66], [-2.86, 0.89, 25.02], [-6.0, 2.67, 24.6], [-1.36, 2.67, 23.99], [-3.66, 2.67, 23.92], [-0.14, 0.89, 23.4], [-4.88, 0.89, 23.33], [-2.37, 0.89, 22.53], [-6.57, 2.67, 22.06], [-3.98, 2.67, 21.74], [-1.76, 2.67, 21.2], [-5.32, 0.89, 21.19], [-0.46, 0.89, 20.28], [-3.23, 0.89, 20.07], [-5.44, 2.67, 19.69]], "largest_force_eV_per_A": 0.018}, "notes_on_the_results": {"warnings": ["Co₂Si relaxed to a volume 6% under that of the measured structure from which it started."]}, "run_times": ["structure search with the learned potential PET-MAD and D3 (54 atoms): 173 s on 16 vCPUs (AMD EPYC).", "r²SCAN+rVV10 relaxation of a slab in our DFT code, 7 runs (24 to 54 atoms): 32 to 122 s each on 16 vCPUs (AMD EPYC, Intel Xeon).", "r²SCAN+rVV10 single point of a slab in our DFT code, 7 runs (24 to 54 atoms): 16 to 132 s each on 16 vCPUs (AMD EPYC, Intel Xeon)."]}